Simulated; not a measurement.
{"step": "Si–H + H₂O → Si–OH + H₂", "site": "a dangling bond on Si, backed by two Si and one O", "place": "0.6 Å into the Si from interface 2, the lower (001) face of Si under HfO₂", "stack": "HfO₂ on Si(001)", "series": ["a molecule that takes the H off one passivated site (at H122, a dangling bond on Si, backed by two Si and one O) in a stack of HfO₂ on Si(001), by the molecule", "water at one passivated site (at H122, a dangling bond on Si, backed by two Si and one O) in a stack of HfO₂ on Si(001), by the passivant", "the step X–H + H₂O → X–OH + H₂ (X is the site's own atom), at the dangling bonds in a stack of HfO₂ on Si(001)"], "model": "The clean cell has 237 atoms and is 10.9 × 10.9 Å in the plane. It repeats 17 Å of Si and 14 Å of amorphous HfO₂, with no vacuum. The cell is a periodic stack of 17 Å of Si(001), at its own r²SCAN lattice in the plane, and 14 Å of amorphous HfO₂, of about 10.0 g/cm³. The channel's two faces have 24 Si–O and 4 Si–H bonds, and 2 Si–Si between their own atoms. The film has just enough oxygen to close every shell. The learned potentials NEP89 and PET-MAD melted the film and cooled it over about 160 ps, with restraints that kept the faces' chosen bonds, the layers and a small dipole, and kept it from crystallising. It was chosen from several such quenches for a clean gap and a weak field in the channel, in r²SCAN. r²SCAN made and undid 24 defects in it, to let it settle, and relaxed its atoms and its period. A real interface has many local structures, and this is only one model.", "method": "Plane-wave PAW DFT in our DFT code, with waves that fade out about a cutoff of 510 eV and end at 561, the one k-point (¼, ¼, ¼) and 0.01 eV of Gaussian smearing. A model of springs sketched routes for this step, with its possible partners and the sides from which they meet. A learned potential followed those, and proposed 4 routes. The meta-GGA r²SCAN took a single point at each one's top, and relaxed the ends of each, with all atoms free in a fixed lattice. It ran a climbing-image nudged elastic band of five inner images on 3 of them, and the one with about the lowest top is given, with a preference for the named bonds and for low ends. The screened hybrid HSE06 then relaxed that route's ends and band again. The values in the double range-separated hybrid HISS are single points on HSE06's structures. The values in r²SCAN+rVV10 and the GGA RPBE are single points on r²SCAN's structures. The periodic images of each stage's fitted dipole are removed by this study's own model of layered dielectrics. Every functional's start, top and end were solved with a search for lower electronic states. This is one step at one site of one model, and another mechanism can be lower. The energies have no vibrations, tunnelling or temperature.", "known_errors": "Against 10 measured activation energies of H₂'s reaction with dangling bonds and of the H's loss, with zero-point terms, HSE06 was 0.35 eV off on average (16% of their size). That missed our marks, but beat predicting no change between like cases. The others' mean misses were: HISS 0.36 eV (17%), r²SCAN 0.39 eV (18%). At the Si and Ge of a channel, its barriers counted from H₂ in the gas were on average 0.33 eV too low (21%), and its energies to free an H atom 0.48 eV too high (18%). Some of the measured barriers count from H₂ dissolved in the oxide, which could move that first error by 0.1 eV (6%) either way. Those are all in Si, SiGe, SiC or SiO₂, and no other material's, passivant's or step's energy was checked. In 162 cases drawn at random, a wider search from another seed found a top over 0.1 eV lower in r²SCAN for 11, by up to 1.05 eV (65% of its barrier). In 124 cases, VASP's r²SCAN barrier on the same structures differed by 0.01 eV on average (0.9%).", "notes": ["In HSE06 the path passes a well of at least 0.26 eV, so it is more than one step, and only one of its tops was climbed."], "conventions": "The reaction energy is the end's less the start's. Each is this route's own local minimum, with the reactants or the products side by side, and their lowest form can lie well under it. Atoms keep their numbers in the clean stack, but for added ones and the site's own H, which follow those, and z runs across the layers. Each near atom is given in one periodic image, so a bond may cross the cell's edge. An IAO charge is an atom's charge in our DFT code's intrinsic atomic orbitals.", "bonds_in_HSE06": {"broken": ["Si4–H238", "Hf143–O239", "O239–H241"], "formed": ["Si4–O239", "H238–H241"]}, "barrier_eV": {"HSE06": 1.71, "HISS": 1.9, "r²SCAN": 1.67, "r²SCAN+rVV10": 1.67, "RPBE": 1.49}, "reverse_barrier_eV": {"HSE06": 2.49, "HISS": 2.68, "r²SCAN": 2.54, "r²SCAN+rVV10": 2.54, "RPBE": 2.36}, "reaction_energy_eV": {"HSE06": -0.78, "HISS": -0.78, "r²SCAN": -0.86, "r²SCAN+rVV10": -0.87, "RPBE": -0.86}, "eV over the neutral passivated site alone and H₂O in the gas": {"start": {"HSE06": -0.03, "HISS": -0.14, "r²SCAN": -0.26, "r²SCAN+rVV10": -0.49, "RPBE": 0.56}, "top": {"HSE06": 1.68, "HISS": 1.76, "r²SCAN": 1.42, "r²SCAN+rVV10": 1.18, "RPBE": 2.05}, "end": {"HSE06": -0.81, "HISS": -0.92, "r²SCAN": -1.12, "r²SCAN+rVV10": -1.36, "RPBE": -0.31}}, "agreement_of_the_functionals": {"spread_of_the_barrier": "0.41 eV, or 24% of HSE06's barrier", "all_give_the_reaction_energy_one_sign": true}, "paths": {"HSE06": {"distance_along_it_angstrom": [0.0, 1.61, 3.28, 5.83, 8.78, 11.66, 12.56], "uncorrected_energy_eV": [0.0, 0.84, 0.85, 0.59, 1.73, -0.65, -0.77], "lengths_angstrom": {"Si4–H238": [1.49, 1.46, 1.47, 1.47, 1.67, 3.39, 3.93], "Si4–O239": [3.3, 2.62, 2.45, 2.62, 1.82, 1.64, 1.64], "Hf143–O239": [2.26, 3.22, 3.85, 4.41, 3.96, 3.96, 3.96], "H238–H241": [1.62, 2.79, 2.21, 2.62, 1.14, 0.75, 0.75], "O239–H241": [0.97, 0.97, 0.96, 0.97, 1.13, 2.96, 3.38]}}, "r²SCAN": {"distance_along_it_angstrom": [0.0, 2.29, 4.51, 6.97, 8.82, 10.77, 11.19], "uncorrected_energy_eV": [0.0, 0.87, 0.72, 1.69, -0.37, -0.8, -0.86], "lengths_angstrom": {"Si4–H238": [1.49, 1.47, 1.47, 1.65, 2.63, 3.65, 3.9], "Si4–O239": [3.26, 2.48, 2.57, 1.84, 1.65, 1.65, 1.65], "Hf143–O239": [2.26, 3.73, 4.21, 3.9, 3.98, 3.9, 3.89], "H238–H241": [1.64, 2.01, 2.33, 1.15, 0.74, 0.75, 0.75], "O239–H241": [0.97, 0.97, 0.97, 1.13, 2.4, 3.45, 3.36]}}}, "hydrogen's_vibrations_in_r²SCAN": {"moving_atoms_with_all_others_held": ["H238", "H241"], "harmonic_modes_per_cm": {"start": [618, 680, 907, 1011, 2129, 3520], "top": ["1070i", 789, 1158, 1324, 1658, 1982], "end": [356, 405, 429, 507, 677, 4282]}, "zero_point_energy_to_add_eV": {"barrier": {"H": -0.121, "D": -0.086}, "reverse_barrier": {"H": 0.016, "D": 0.011}, "reaction_energy": {"H": -0.137, "D": -0.097}}}, "rates": {"about": "Estimates as (kT/h) exp(−barrier/kT), with any zero-point term above, and with no entropy or tunnelling. They are for atoms that already lie as at that end, so the supply of a reactant isn't in them. A barrier under 0.15 eV has none, nor has a path with no top between its ends, or an end that is held or that lies over a dip. The isotope ratio is from the harmonic partition functions of the modes above. An error of 0.1 eV is a factor of 18 at 125 °C, and of 6 at 400 °C.", "forward at 125 °C": {"log10_per_second": {"HSE06": -7.2, "HISS": -9.6, "r²SCAN": -6.7, "r²SCAN+rVV10": -6.7, "RPBE": -4.4}, "spread_in_decades": 5.2, "rate_over_that_with_D_for_every_moving_H": 3.4}, "forward at 400 °C": {"log10_per_second": {"HSE06": 1.3, "HISS": -0.2, "r²SCAN": 1.5, "r²SCAN+rVV10": 1.5, "RPBE": 2.9}, "spread_in_decades": 3.1, "rate_over_that_with_D_for_every_moving_H": 2.3}, "reverse at 125 °C": {"log10_per_second": {"HSE06": -18.8, "HISS": -21.2, "r²SCAN": -19.4, "r²SCAN+rVV10": -19.4, "RPBE": -17.2}, "spread_in_decades": 4.0, "rate_over_that_with_D_for_every_moving_H": 1.6}, "reverse at 400 °C": {"log10_per_second": {"HSE06": -5.6, "HISS": -7.0, "r²SCAN": -6.0, "r²SCAN+rVV10": -6.0, "RPBE": -4.6}, "spread_in_decades": 2.4, "rate_over_that_with_D_for_every_moving_H": 1.8}}, "electrons_in_HSE06": {"gap of Si, eV": 1.13, "start": {"iao_charges": {"H238": -0.15, "O239": -0.69, "H240": 0.38, "H241": 0.38, "Si4": 0.68}}, "top": {"iao_charges": {"H238": -0.23, "O239": -0.73, "H240": 0.38, "H241": 0.31, "Si4": 0.93}}, "end": {"iao_charges": {"H238": 0.04, "O239": -0.83, "H240": 0.38, "H241": 0.0, "Si4": 1.05}}}, "ends_in_HSE06": {"start": [{"atom": "H238", "bonds_angstrom": {"Si4": 1.492}}, {"atom": "O239", "bonds_angstrom": {"H241": 0.966, "H240": 0.996, "Hf143": 2.259}, "bond_angles_degrees": [102.3, 107.0, 109.4]}, {"atom": "H240", "bonds_angstrom": {"O239": 0.996}}, {"atom": "H241", "bonds_angstrom": {"O239": 0.966}}, {"atom": "Si4", "bonds_angstrom": {"H238": 1.492, "O117": 1.624, "Si12": 2.316, "Si11": 2.338}, "bond_angles_degrees": [104.5, 105.4, 106.3, 107.7, 114.3, 117.5]}], "end": [{"atom": "H238", "bonds_angstrom": {"H241": 0.752}}, {"atom": "O239", "bonds_angstrom": {"H240": 0.979, "Si4": 1.643}, "bond_angles_degrees": [114.8]}, {"atom": "H240", "bonds_angstrom": {"O239": 0.979}}, {"atom": "H241", "bonds_angstrom": {"H238": 0.752}}, {"atom": "Si4", "bonds_angstrom": {"O117": 1.638, "O239": 1.643, "Si12": 2.328, "Si11": 2.332}, "bond_angles_degrees": [101.6, 104.7, 110.6, 111.4, 112.0, 116.1]}]}, "near_atoms_in_HSE06_angstrom": {"start": {"H241": [0.31, -1.05, 0.31], "O239": [0.8, -1.88, 0.37], "H238": [0.65, 0.54, 0.42], "H240": [1.76, -1.66, 0.24], "Si4": [-0.01, 1.05, 1.65], "O134": [-0.96, -1.37, -1.6], "O202": [-0.43, 1.67, -1.81], "Hf179": [0.19, -0.15, -2.7], "O117": [-1.09, 2.14, 1.11], "O197": [1.56, -1.5, -2.15], "O181": [2.36, 1.87, -1.37], "Si11": [-1.23, -0.56, 2.83], "O118": [-1.32, -3.29, 1.25], "O121": [-3.17, -1.71, 0.2], "Hf143": [0.34, -3.14, -1.45], "Si3": [-2.45, -2.15, 1.57], "Si12": [1.56, 2.27, 2.84], "O125": [3.32, -1.87, 0.11], "Hf211": [1.01, 3.15, -2.06], "Hf174": [-2.95, -2.13, -1.73], "Hf213": [-2.17, 2.96, -2.04], "Si1": [-2.3, 3.22, 1.33], "O120": [0.56, -4.55, -0.02], "O119": [-2.73, 3.48, -0.2], "Si7": [3.49, -2.37, 1.68], "Si2": [-0.06, -4.32, 1.46], "Si10": [1.59, -3.26, 2.79], "O196": [-3.1, -0.76, -3.26], "Hf147": [3.74, -1.86, -1.87], "O116": [4.11, 2.31, 0.95], "Hf153": [4.32, 1.75, -1.56], "O158": [2.65, -3.79, -1.88], "O230": [-4.07, 2.14, -2.54], "O126": [5.42, 0.63, -0.22], "Si8": [5.23, 1.1, 1.31]}, "top, those over 0.1 Å from the start": {"H241": [0.0, 0.0, 0.0], "O239": [1.03, 0.19, 0.4], "H238": [-1.07, 0.2, 0.35], "H240": [1.6, 0.79, -0.19], "Si4": [-0.17, 0.94, 1.54], "O134": [-0.86, -1.45, -1.61], "O117": [-0.94, 2.35, 1.19], "O181": [2.31, 1.7, -1.33], "Si11": [-1.32, -0.52, 2.92], "O118": [-1.24, -3.09, 1.19], "Hf143": [0.44, -3.18, -1.58], "Si12": [1.44, 2.2, 2.76], "O120": [0.7, -4.31, 0.03], "Si7": [3.39, -2.3, 1.63], "Si2": [-0.05, -4.18, 1.47], "Si10": [1.54, -3.16, 2.85], "O158": [2.66, -3.84, -1.98]}, "end, those over 0.1 Å from the start": {"H241": [-2.38, 0.74, -0.65], "O239": [0.81, 0.26, 0.34], "H238": [-3.12, 0.85, -0.72], "H240": [1.49, 0.8, -0.11], "Si4": [0.05, 1.0, 1.59], "O134": [-0.94, -1.47, -1.58], "O197": [1.55, -1.54, -2.06], "O118": [-1.2, -3.14, 1.2], "Hf143": [0.37, -3.19, -1.55], "O120": [0.69, -4.37, 0.02], "Si2": [-0.01, -4.23, 1.48], "O158": [2.63, -3.83, -1.99]}}, "other_routes_in_r²SCAN": ["Its top lies 0.00 eV over the given one's.", "Its top lies 0.10 eV over the given one's."], "run_times": ["r²SCAN relaxation in our DFT code (237 atoms): 120 s on 16 vCPUs (AMD EPYC).", "r²SCAN single point with a search for lower states in our DFT code, 4 runs (237 to 240 atoms): 243 to 814 s each on 16 vCPUs (AMD EPYC, Intel Xeon).", "sketches of the reaction's routes from a model of springs: 6 s on 2 vCPUs (AMD EPYC).", "searches for saddles and their ends with a learned potential, and not DFT (240 atoms): 109 s on one shared H100.", "r²SCAN single point in our DFT code, 4 runs (240 atoms): 68 to 106 s each on 16 vCPUs (AMD EPYC, Intel Xeon).", "r²SCAN relaxation of a reaction's end in our DFT code, 8 runs (240 atoms): 167 to 596 s each on 16 vCPUs (AMD EPYC, AMD EPYC 9755, Intel Xeon, Intel Xeon 6975P-C).", "r²SCAN elastic band in our DFT code, 3 runs (240 atoms): 1,756 to 3,352 s each on 16 vCPUs (AMD EPYC, Intel Xeon).", "HSE06 relaxation in our DFT code (237 atoms): 712 s on 16 vCPUs (AMD EPYC).", "HSE06 single point with a search for lower states in our DFT code (237 atoms): 1,194 s on 32 vCPUs (AMD EPYC).", "HSE06 relaxation of a reaction's end in our DFT code, 2 runs (240 atoms): 906 to 2,162 s each on 16 vCPUs (AMD EPYC, Intel Xeon).", "HSE06 elastic band in our DFT code (240 atoms): 12,465 s on 32 vCPUs (Intel Xeon).", "HSE06 single point with a search for lower states in our DFT code, 3 runs (240 atoms): 61 to 63 s each on one H100.", "HISS single point with a search for lower states in our DFT code, 3 runs (240 atoms): 79 to 80 s each on one H100.", "HISS single point with a search for lower states in our DFT code (237 atoms): 1,365 s on 32 vCPUs (AMD EPYC).", "RPBE single point with a search for lower states in our DFT code, 4 runs (237 to 240 atoms): 220 to 760 s each on 16 vCPUs (AMD EPYC, AMD EPYC 9755, Intel Xeon).", "r²SCAN+rVV10 single point with a search for lower states in our DFT code, 4 runs (237 to 240 atoms): 162 to 314 s each on 16 vCPUs (AMD EPYC, Intel Xeon).", "r²SCAN displacements of hydrogen in our DFT code, 3 runs (240 atoms): 503 to 1,928 s each on 16 vCPUs (AMD EPYC, AMD EPYC 9755, Intel Xeon)."]}